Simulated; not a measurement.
{"formula": "KGa2PaBr8", "space_group": "P2/m", "property": "effective masses", "method": {"name": "r²SCAN+rVV10 without spin–orbit coupling or phonons, as the bare bands' conductivity masses, averaged over each edge's carriers at 300 K", "program": "The DFT code and BoltzTraP2 26.3.1"}, "notes": ["A carrier's mass is the harmonic mean over directions.", "The distance to the next band is the least at one k-point, among the states within 0.1 eV of the edge.", "A density-of-states mass gives the effective density of states at 300 K, and can lie under the conductivity mass where a band isn't parabolic.", "Values are capped at 50 mₑ. A heavier mass is only rough, and the interpolation's noise can make it far too light.", "In reality an actinide's 5f bands are much changed by spin–orbit coupling and by correlation, which are left out, so the figures for any edge that is made of them are only a rough guide.", "Coordinates of k are in the reciprocal axes of the conventional cell.", "The remaining notes are on the crystal's structure and ground state.", "Few compounds of Pa have been made, so a missing competing phase is likelier than usual.", "Where empty 5f levels set the gap, that in r²SCAN+rVV10 can be far narrower than a hybrid functional's, and we haven't tested it against measurement.", "With spin–orbit coupling a gap in r²SCAN+rVV10 is usually too narrow, so it needn't be nearer the real one than the gap without."], "caution": "Some of these results are doubtful; see the notes after them.", "structure": {"cell": {"a": 6.871, "b": 9.08, "c": 7.078, "beta": 91.12}, "sites": [["K", "1a", 0, 0, 0], ["Ga", "2l", 0.5, 0.2213, 0.5], ["Pa", "1b", 0, 0.5, 0], ["Br", "2m", 0.2594, 0, 0.3761], ["Br", "2n", 0.2051, 0.5, 0.3265], ["Br", "4o", 0.2438, 0.2882, 0.8657]], "relaxed_in": "r²SCAN+rVV10", "starting_structure": "a calculated one from the Alexandria database"}, "values": {"electron_mass_mₑ": "over 50", "electron_masses_by_direction_mₑ": {"normal to the bc plane": "over 50", "along c": "over 50", "along b": "over 50"}, "electron_mass_within_layers_mₑ": "over 50", "electron_density_of_states_mass_mₑ": 28, "effective_density_of_conduction_states_at_300_K_per_cm3": 3.7e+21, "conduction_bottom_at": "zone-boundary point k = (0.5, 0, −0.5)", "distance_to_the_next_conduction_band_eV": 0.2, "hole_mass_mₑ": 2.5, "hole_masses_by_direction_mₑ": {"at 9° from the normal to the bc plane": 1.9, "at 9° from c": 2.4, "along b": 3.5}, "hole_mass_within_layers_mₑ": 2.6, "hole_density_of_states_mass_mₑ": 2.2, "effective_density_of_valence_states_at_300_K_per_cm3": 8.1e+19, "valence_top_at": "zone-boundary point k = (0.5, 0, 0)", "distance_to_the_next_valence_band_eV": 0.39}, "ground_state": {"method": "r²SCAN+rVV10", "program": "dft", "energy_above_hull_meV_per_atom": 120, "magnetic_order": "none"}, "notes_on_the_results": {"notes": ["The conduction band comes within 0.02 eV of its bottom at the zone-boundary point k = (0.5, 0, 0) too.", "Electrons, whose edge lies at the zone-boundary point k = (0.5, 0, −0.5): 1100 mₑ normal to the bc plane, 3000 along c and 9400 along b, with a harmonic mean of 2200. Within the layers the mass runs from 1600 mₑ along [101] to 9400 along b, with a harmonic mean of 2700. Their band comes within 0.02 eV of that edge at the zone-boundary point k = (0.5, 0, 0), where the gap counts as direct. Their density-of-states mass, with all bands and valleys, is 27.8 mₑ. At the edge's own wavevector, the next band lies 0.24 eV higher. Among the states within 0.1 eV of the edge, that vertical distance falls to about 0.20 eV.", "The gap of these bands, 0.74 eV, is well under HSE06's with spin–orbit coupling, 1.45, so their edges may be other states than the real ones, or have other shapes."], "on_the_method": {"known_error": "We have no test on bands as narrow as its electrons', whose masses depend strongly on the functional, and whose real carriers often hop as small polarons."}}, "run_times": {"this_property": ["r²SCAN+rVV10 single point with band energies, 5 runs (12 atoms, 60 k-points): from 9 s (bands at 40 k-points) to 44 s (bands at 183 k-points) on 16 vCPUs (Intel Xeon), summing to 2.1 min.", "BoltzTraP2, band interpolation and Boltzmann transport (12 atoms, 7 bands, 223 irreducible k-points): 3 s on 4 vCPUs (AMD EPYC).", "Together these used 34 vCPU-minutes."]}}